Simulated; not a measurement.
{"formula": "InGa2Te4", "space_group": "P-42m", "property": "relaxed structure and formation energy", "method": {"name": "r²SCAN+rVV10", "program": "dft"}, "notes": ["A learned potential took the relaxation's first steps, and DFT finished it. No distortion of lower symmetry was looked for, except any that an order of spins or orbitals brings, so the crystal may be unstable against one.", "The values with spin–orbit coupling rest on a further run, with no atom moved. All the others leave it out.", "The hull is built from a list of measured and predicted phases of these elements, in the same method. Most of those were relaxed by a learned potential and then loosely by DFT, which in a few left the potential's cell as it was.", "The states at the Fermi level are averaged over about 0.1 eV.", "The formation energy is relative to fcc In, α-Ga and trigonal Te.", "Our list of phases has no other structure of this formula, so none was compared."], "structure": {"cell": {"a": 6.316, "c": 5.765}, "sites": [["In", "1a", 0, 0, 0], ["Ga", "2f", 0.5, 0, 0.5], ["Te", "4n", 0.2747, 0.2747, 0.2402]], "relaxed_in": "r²SCAN+rVV10", "before_relaxation": {"source": "a calculated one from the Alexandria database", "space_group": "P-42m", "cell": {"a": 6.316, "c": 6.081}, "sites": [["In", "1a", 0, 0, 0], ["Ga", "2f", 0.5, 0, 0.5], ["Te", "4n", 0.2768, 0.2768, 0.2419]]}}, "values": {"formation_energy_eV_per_atom": -0.302, "energy_above_hull_meV_per_atom": 104, "cohesive_energy_eV_per_atom": 2.98, "band_gap_eV": 0.0, "states_at_fermi_level_per_eV_per_atom": 0.37, "unenhanced_sommerfeld_coefficient_mJ_per_K2_per_mol_of_atoms": 0.88, "density_g_per_cm3": 5.52, "volume_Å3_per_atom": 32.85, "magnetic_order": "none", "formation_energy_with_spin_orbit_eV_per_atom": -0.298, "band_gap_with_spin_orbit_eV": 0.0, "states_at_fermi_level_with_spin_orbit_per_eV_per_atom": 0.37, "dimensions_of_bonding": 3, "is_polar": false, "nearest_neighbours_Å": {"Ga–Te": 2.7, "In–Te": 2.82}, "neighbours": {"In": "4 Te at 2.82 Å [InTe₄ tetrahedron, angles 104 to 121°]", "Ga": "4 Te at 2.70 Å [GaTe₄ tetrahedron, angles 100 to 116°]", "Te": "2 Ga at 2.70 Å and 1 In at 2.82 Å"}, "lowest_mixture_of_other_formulas": [{"formula": "Ga7Te10", "space_group": "R32", "share_of_atoms": 0.405, "formation_energy_eV_per_atom": -0.388, "structure_is_from": "the Materials Project"}, {"formula": "In2Te3", "space_group": "Cc", "share_of_atoms": 0.357, "formation_energy_eV_per_atom": -0.42, "structure_is_from": "our own calculations"}, {"formula": "GaTe", "space_group": "C2/m", "share_of_atoms": 0.238, "formation_energy_eV_per_atom": -0.416, "structure_is_from": "the Materials Project"}], "energy_above_that_mixture_meV_per_atom": 104}, "notes_on_the_results": {"notes": ["Through its 4 Te, In shares corners with 8 Ga. Through its 4 Te, Ga shares corners with 4 In and 4 Ga (Ga–Te–Ga 112°).", "No moments survive from a start with parallel spins."], "on_the_method": {"known_error": "On compounds with a large volume per atom in our tests, it missed measured formation enthalpies by 0.06 eV per atom and volumes by 1.7% on average. Its competing phases and elements may have used any of our builds. Put on one zero, their energies agreed within 0.13 meV per atom in nine of ten, but about one magnetic run in fifty ended in another state."}}, "run_times": {"relaxation_and_ground_state": ["The learned potential PET-MAD, first guess at the structure, which DFT may not use (7 atoms): 26 s on 4 vCPUs (Intel Xeon).", "r²SCAN+rVV10 single point, 4 runs (7 atoms): from 13 s (36 k-points, spin-polarised) to 38 s (384 k-points) on 4 vCPUs (Intel Xeon), summing to 86 s.", "r²SCAN+rVV10 relaxation, 2 runs (7 atoms): 7 s (150 k-points, 6 steps) and 10 s (180 k-points, 8 steps) on 16 vCPUs (AMD EPYC).", "r²SCAN+rVV10 single point with band energies (7 atoms, 200 k-points, bands at 113 k-points): 8 s on 16 vCPUs (AMD EPYC).", "r²SCAN+rVV10 single point with density of states (7 atoms, 5×5×5 k-mesh, 10×10×10 k-mesh for the density of states): 19 s on 16 vCPUs (Intel Xeon).", "r²SCAN+rVV10+SOC single point with density of states (7 atoms, 5×5×5 k-mesh, 10×10×10 k-mesh for the density of states): 28 s on 16 vCPUs (Intel Xeon).", "Together these used 27 vCPU-minutes."]}}